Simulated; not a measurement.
{"material": "amorphous Al₈₆Mg₁₄ oxide", "nominal_atomic_percent": {"Al": 35.39, "Mg": 5.76, "O": 58.85}, "how_its_cells_were_made": "The learned potential PET-MAD-S 1.6 cooled 6 melts of about 102 atoms (starting temperature 3100 to 3500 K) at 68 to 77 K/ps, with its pressure corrected to DFT's, to 45% of their starting temperature, and then to 300 K in a few ps. VASP, in r²SCAN+rVV10 without spin, then relaxed each glass's atoms and volume at 0 K. Springs kept the hot anions from pairing. So fast a quench leaves more disorder than a real glass has, and the composition may really crystallise or unmix.", "cell": "Number 2 of 6. One cell's values scatter about the glass's.", "atoms_in_the_cell": {"Al": 36, "Mg": 6, "O": 60}, "structure": {"method": "A learned potential's quench, last relaxed in r²SCAN+rVV10 by our DFT code.", "cubic_cell_side_angstrom": 10.378, "positions_angstrom": {"Al": [[3.09, 8.55, 0.51], [7.02, 6.39, 4.9], [5.04, 6.26, 2.08], [9.07, 8.88, 8.8], [3.27, 9.41, 5.86], [9.08, 1.4, 8.91], [0.25, 8.26, 6.57], [2.11, 5.86, 6.49], [6.24, 2.73, 8.13], [3.78, 2.08, 6.93], [6.8, 0.51, 3.53], [9.6, 6.11, 8.63], [9.2, 10.05, 1.27], [1.54, 0.04, 8.24], [4.1, 9.52, 2.83], [7.07, 8.26, 2.87], [3.44, 4.28, 4.13], [7.65, 6.39, 0.65], [9.75, 4.44, 2.5], [3.63, 8.26, 8.33], [4.91, 2.4, 2.52], [7.18, 5.71, 7.77], [1.09, 1.78, 2.3], [6.28, 3.35, 5.03], [10.19, 7.03, 4.14], [3.06, 1.66, 4.43], [8.77, 9.34, 5.03], [7.78, 1.12, 6.04], [0.52, 6.55, 1.15], [0.04, 1.87, 4.71], [2.62, 3.94, 1.35], [6.1, 8.91, 10.17], [2.08, 5.84, 9.3], [7.64, 2.37, 0.92], [0.91, 3.04, 7.54], [4.96, 1.55, 10.21]], "Mg": [[5.08, 4.4, 10.05], [0.11, 3.64, 0.08], [2.79, 6.97, 3.4], [1.27, 9.45, 3.17], [9.31, 4.55, 5.66], [6.54, 8.78, 6.96]], "O": [[5.81, 9.43, 3.23], [4.51, 8.79, 6.94], [8.79, 3.63, 1.19], [3.61, 5.26, 2.51], [0.97, 4.85, 1.73], [9.37, 8.72, 0.19], [2.77, 6.79, 7.9], [0.34, 5.5, 9.78], [7.23, 9.13, 8.82], [7.74, 1.69, 7.71], [4.59, 1.95, 8.54], [7.26, 1.98, 4.59], [3.08, 8.83, 4.22], [9.67, 5.36, 3.99], [3.12, 3.1, 5.54], [7.33, 4.7, 5.21], [3.14, 4.76, 10.17], [2.05, 1.68, 7.71], [6.9, 7.96, 1.12], [10.21, 2.78, 3.22], [8.85, 5.21, 7.36], [3.67, 0.7, 5.83], [1.66, 4.63, 7.68], [1.72, 9.31, 6.8], [6.49, 2.58, 9.97], [10.34, 7.64, 8.27], [10.07, 2.8, 8.79], [1.95, 7.19, 0.22], [7.94, 6.42, 9.29], [5.57, 2.66, 6.46], [8.19, 9.83, 2.84], [0.08, 3.03, 5.99], [4.62, 7.97, 9.75], [2.74, 9.79, 1.73], [6.12, 5.47, 0.94], [2.71, 2.98, 3.05], [6.64, 6.86, 6.55], [6.1, 6.71, 3.44], [3.03, 5.75, 5.01], [2.65, 9.48, 9.25], [9.14, 6.19, 1.56], [10.14, 0.04, 8.53], [6.57, 1.78, 2.2], [8.23, 7.64, 4.27], [8.57, 1.04, 0.21], [6.08, 4.5, 8.31], [4.31, 0.97, 3.34], [1.47, 0.99, 4.08], [0.05, 8.76, 4.7], [4.09, 7.77, 1.97], [0.23, 0.28, 2.0], [0.64, 6.65, 5.83], [0.92, 7.38, 2.76], [8.89, 8.8, 6.76], [5.12, 3.64, 3.78], [9.35, 0.68, 5.38], [7.06, 10.0, 5.41], [4.31, 2.8, 0.94], [1.54, 2.55, 0.81], [5.32, 10.36, 0.36]]}}, "density": {"method": "The volume that VASP's r²SCAN+rVV10 gave after the learned potential's quench.", "known_error": "It was 4% from the measured density (root mean square) in 45 oxide glasses and dense films.", "g_per_cm3": 3.09}, "thermal_conductivity": {"method": "Calculated by the harmonic theory of Allen and Feldman, in r²SCAN+rVV10 without spin, by our plane-wave PAW DFT code. That relaxed the cell's atoms again at its volume, to 0.003 eV/Å, and found its force constants by perturbation theory, at 500 eV and Γ. They were interpolated to 4×4×4 wavevectors, with the long-ranged forces of the Born charges. A mode's diffusivity sums its couplings to the others by the heat flux, and we gave that sum's delta function a Gaussian's standard deviation of 1.5 meV, which is four spacings of the lower half of the modes. The modes have Bose–Einstein statistics, and the structure is frozen at every temperature. Anharmonicity, the long free paths of sound waves, any electrons' heat and a film's interfaces are left out.", "known_error": "It usually reads low, and it failed its check on films. For about 55 bulk oxide glasses at room temperature, it gave a median 0.8 of the measured value, and 0.65 to 1.1 for eight in ten. About a quarter of those were measured as diffusivities, which we multiplied by our own heat capacities. For 19 oxide and nitride films the median was 0.8 too, but that range was 0.5 to 1.6, and it predicted the changes between one laboratory's films no better than assuming none. In–Zn and In–Ga–Zn oxides read 0.45 to 0.75, and no oxide of Hf or Zr could be checked. Other temperatures are nearly unchecked, and the cold values can be much lower still, as Si₃N₄'s was at 100 K.", "cautions": ["Some of these results are doubtful; see the notes after them."], "at_300_k_w_per_m_k": 1.51, "along_x_y_and_z_at_300_k_w_per_m_k": [1.33, 1.48, 1.71], "by_temperature_w_per_m_k": {"100 K": 0.579, "150 K": 0.922, "200 K": 1.18, "250 K": 1.37, "300 K": 1.51, "400 K": 1.68, "500 K": 1.78, "600 K": 1.84}, "notes_on_the_results": {"cautions": ["In this cell, halving or doubling the Gaussian changes the value at 100 K by 10%."]}}, "dielectric_response": {"method": "Perturbation theory in r²SCAN+rVV10 by our DFT code, on a shifted 2×2×2 mesh, with the ions' part from the harmonic modes at Γ. One soft mode can dominate that part in a cell.", "known_error": "These weren't themselves checked against measurements. In 356 oxide cells both constants were a median 2% above those of a method in VASP, whose static constant erred by about 25% against measured oxides. That one was 1.6 to 1.8 times too high for five of nine films with much La or Zr, and only 0.4 to 0.6 of the four highest measured constants, those of Nb₂O₅, SrTa₂O₆, LaLuO₃ and a bismuth borate.", "electronic_dielectric_constant": 2.77, "static_dielectric_constant": 7.85, "mean_born_charges_e": {"Al": 2.71, "Mg": 2.0, "O": -1.83}}, "run_times": ["r²SCAN+rVV10 relaxation, perturbation theory with a field and Allen–Feldman sums in our DFT code (102 atoms): 363 s on 16 vCPUs (AMD EPYC)."]}